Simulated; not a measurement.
{"formula": "SrSeO4", "space_group": "P2_1/c", "property": "relaxed structure and ground state", "method": {"name": "r²SCANh", "program": "dft", "in_general": "The crystal is relaxed with density functional theory in a plane-wave PAW code, using r²SCANh, a hybrid of r²SCAN with a tenth of exact exchange, with spin. DFT starts from a learned potential's guess (PET-MAD or PET-OMat) where that lies near the starting structure, and from the starting structure too where the guess goes far. A few collinear magnetic orders are tried wherever a moment survives, and the relaxation keeps the starting symmetry unless such an order lowers it. All this is at 0 K, for perfectly ordered crystals, without zero-point energy, spin–orbit coupling, a Hubbard U or long-range dispersion forces. Here r²SCAN relaxes each crystal first and searches its magnetic orders. r²SCANh then relaxes it again on a coarser k-mesh, and its energy is corrected to the usual mesh by the change that r²SCAN shows between the two. That leaves an error of about 2 meV per atom in an insulator, and up to 20 in a metal. Where both functionals give a crystal no moments and a gap of over 0.15 eV, and r²SCAN shows that the coarser mesh displaces its structure, that is corrected in the same way."}, "values": {"volume_Å3_per_atom": 14.48, "density_g_per_cm3": 4.41, "formation_energy_eV_per_atom": -1.857, "band_gap_eV": 5.78, "least_direct_gap_eV": 5.8, "magnetic_order": "none"}, "structure": {"cell": {"a": 6.861, "b": 7.339, "c": 8.644, "beta": 127.01}, "sites": [["Sr", "4e", 0.1791, 0.1566, 0.2797], ["Se", "4e", 0.3083, 0.6649, 0.1934], ["O", "4e", 0.1174, 0.6625, 0.615], ["O", "4e", 0.1914, 0.5049, 0.2464], ["O", "4e", 0.3286, 0.6095, 0.0199], ["O", "4e", 0.4121, 0.215, 0.1244]], "relaxed_in": "r²SCANh", "starting_structure": "a measured one from the Crystallography Open Database", "before_relaxation": {"space_group": "P2_1/c", "cell": {"a": 6.874, "b": 7.34, "c": 8.656, "beta": 127.08}, "sites": [["Sr", "4e", 0.1779, 0.1577, 0.2792], ["Se", "4e", 0.3078, 0.6651, 0.1936], ["O", "4e", 0.1158, 0.6625, 0.6154], ["O", "4e", 0.1932, 0.5052, 0.2484], ["O", "4e", 0.3257, 0.6094, 0.0192], ["O", "4e", 0.412, 0.2167, 0.1248]]}}, "measured": ["Measured at an unlisted temperature: a = 6.874 Å, b = 7.340 Å, c = 8.656 Å and β = 127.08° (Effenberger and Pertlik, Zeitschrift für Kristallographie, 1986; COD 9014342). The relaxed volume is 0.2% smaller. In the measured cell, the relaxed fractional coordinates put every atom within 0.02 Å of its measured place."], "notes_on_the_results": {"notes": ["Relaxed SrSeO₄: space group P2_1/c, 24 atoms in the primitive cell, 14.48 Å³ per atom, 4.41 g/cm³", "Neighbours: Sr has 9 O at 2.57 to 2.99 Å [1 more O at 3.31 Å]. Se has 4 O (1 at 1.63, 2 at 1.64 and 1 at 1.65 Å) [SeO₄ tetrahedron, angles 104 to 114°]. O1 has 1 Se at 1.65 Å and 3 Sr (1 at 2.64, 1 at 2.72 and 1 at 2.99 Å). O2 has 1 Se at 1.64 Å and 2 Sr at 2.58 and 2.66 Å. O3 has 1 Se at 1.64 Å and 2 Sr at 2.57 and 2.74 Å. O4 has 1 Se at 1.63 Å and 2 Sr at 2.57 and 2.67 Å.", "Formation energy: −1.857 eV per atom, from fcc Sr (space group Fm-3m, ferromagnetic in the lowest state that our search found in r²SCANh, unlike the real metal; the moments lower it by about 15 meV per atom), trigonal Se (space group P3_121) and O₂ molecules.", "Magnetism: no moments.", "r²SCAN had relaxed the crystal to 14.57 Å³ per atom.", "Band gap (r²SCANh): 5.78 eV, indirect, from the zone-boundary point k = (0.5, 0, 0) to Γ. The least direct gap is 5.80 eV, at Γ. On this structure r²SCAN's gap is 4.80 eV, and its least direct gap is 4.81 eV. Here k is in the reciprocal axes of the conventional cell."]}, "run_times": {"this_calculation": ["The learned potential PET-MAD, first guess at the structure, which DFT may not use (24 atoms): 9 s on 4 vCPUs (Intel Xeon).", "r²SCAN single point, 3 runs (24 atoms): from 9 s to 18 s (both of those: 120 k-points) on 16 vCPUs, summing to 38 s.", "r²SCAN single point (24 atoms, 12 k-points): 8 s on 4 vCPUs (AMD EPYC).", "r²SCAN relaxation (24 atoms, 36 k-points, 4 steps): 7 s on 16 vCPUs (AMD EPYC).", "r²SCANh relaxation (24 atoms, 12 k-points, 5 steps): 38 s on 16 vCPUs (AMD EPYC).", "r²SCAN single point with band energies, 2 runs (24 atoms, 36 k-points): 11 s (bands at 89 k-points) and 12 s (bands at 22 k-points) on 16 vCPUs.", "r²SCANh single point with band energies (24 atoms, 20 k-points, bands at 1 k-point): 21 s on 16 vCPUs (AMD EPYC).", "Together these used 35 vCPU-minutes."]}}